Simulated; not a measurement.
{"formula": "C6H12N2NiO6", "space_group": "P2_1", "property": "magnetic ground state among collinear orders", "method": {"name": "r²SCAN+U+rVV10 (U = 2.4 eV on Ni)", "program": "dft", "known_error": "On oxides and halides with a U in our tests, it told rightly whether a magnet has a net moment or is an antiferromagnet in 158 of 184, missed measured ordered moments by 0.3 μB on average, and gave an order to 10 of 11 that really have none. Its competing phases and elements may have used any of our builds. Put on one zero, their energies agreed within 0.13 meV per atom in nine of ten, but about one magnetic run in fifty ended in another state."}, "notes": ["The moments are spins alone, and a site's is that within a sphere whose radius is about 0.4 of its atom's shortest bond.", "A label such as O3 counts that element's sites, in the structure's order.", "In our tests on oxides of divalent Mn or Ni, the gap in r²SCAN with a U was mostly too narrow, by up to 1.8 eV."], "caution": "Some of these results are doubtful; see the notes after them.", "values": {"magnetic_order": "ferromagnetic", "kind_of_order_is_decided_in_this_method": false, "net_moment_μB_per_formula_unit": 2.0, "magnetisation_T": 0.1, "site_moments_μB": {"Ni": 1.66, "O3": 0.04, "O4": 0.03}, "list_of_orders": [{"order": "spins opposed in none of the Ni–Ni pairs at 5.40 Å, all at 5.62 Å and none at 7.43 Å", "energy_meV_per_magnetic_atom": -0.1}, {"order": "spins opposed in none of the Ni–Ni pairs at 5.40 Å, all at 5.62 Å and all at 7.43 Å", "energy_meV_per_magnetic_atom": -0.1}, {"order": "parallel spins", "energy_meV_per_magnetic_atom": 0}, {"order": "spins opposed in none of the Ni–Ni pairs at 5.40 Å, none at 5.62 Å and all at 7.43 Å", "energy_meV_per_magnetic_atom": 0.0}, {"order": "spins opposed in all of the Ni–Ni pairs at 5.40 Å, all at 5.62 Å and none at 7.43 Å", "energy_meV_per_magnetic_atom": 0.1}]}, "structure": {"cell": {"a": 5.623, "b": 8.124, "c": 9.776, "beta": 91.33}, "sites": [["N", "2a", 0.0401, 0, 0.3734], ["N", "2a", 0.3028, 0.0322, 0.0816], ["H", "2a", 0.0743, 0.1166, 0.69], ["H", "2a", 0.1044, 0.8821, 0.3757], ["H", "2a", 0.0879, 0.3955, 0.3713], ["H", "2a", 0.1555, 0.0724, 0.4291], ["H", "2a", 0.2378, 0.9368, 0.023], ["H", "2a", 0.2881, 0.3862, 0.5948], ["H", "2a", 0.3194, 0.904, 0.7673], ["H", "2a", 0.3644, 0.5009, 0.372], ["H", "2a", 0.3746, 0.52, 0.122], ["H", "2a", 0.4485, 0.9896, 0.1343], ["H", "2a", 0.4576, 0.7051, 0.2041], ["H", "2a", 0.4825, 0.7362, 0.9542], ["Ni", "2a", -0.0013, 0.0919, 0.1816], ["C", "2a", 0.1835, 0.5044, 0.4094], ["C", "2a", 0.1699, 0.2827, 0.9632], ["C", "2a", 0.1962, 0.4998, 0.5644], ["C", "2a", 0.3488, 0.6421, 0.6207], ["C", "2a", 0.3786, 0.1663, 0.9915], ["C", "2a", 0.4758, 0.103, 0.8571], ["O", "2a", 0.0221, 0.7574, 0.9757], ["O", "2a", 0.0655, 0.6503, 0.365], ["O", "2a", 0.2055, 0.3995, 0.8816], ["O", "2a", 0.2815, 0.704, 0.7358], ["O", "2a", 0.2887, 0.022, 0.7846], ["O", "2a", 0.474, 0.1877, 0.44]], "relaxed_in": "r²SCAN+U+rVV10 (U = 2.4 eV on Ni)", "starting_structure": "a measured one from the Crystallography Open Database"}, "ground_state": {"method": "r²SCAN+U+rVV10", "program": "dft", "energy_above_hull_meV_per_atom": 141}, "notes_on_the_results": {"notes": ["By their coarse meshes of k-points, the list's energies can be several meV off.", "The lowest orders that were compared lie within 1 meV per magnetic atom of each other, so in this method the crystal would order only below about 10 K, if at all, unless other pairs of spins couple more strongly.", "The magnetic order is undecided, since the lowest states are too close to rank with confidence. One of them has opposed spins and no net moment, and the values are for another.", "No state is clearly lower than this one, of those found from 11 collinear starts. The list's distances and energies, per Ni, are from rougher runs with fewer k-points, on the structure relaxed from parallel spins. With the full k-points, and relaxed only where that promised a gain, the best other state lies 0.1 meV per Ni lower. That is so slight that parallel spins are shown by convention. In the rougher runs, an opposed order at +0.1 meV per Ni has a gap in r²SCAN+U+rVV10 that is 0.09 eV wider than parallel spins'. The list leaves out further states, from 0.0 up."]}}